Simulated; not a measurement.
{"formula": "Sr5Cr3F19", "space_group": "P1", "property": "orbital make-up of the electronic states", "method": {"name": "r²SCAN+U (U = 1 eV on Cr), with Löwdin's projections of the states", "program": "our DFT code", "known_error": "In our tests on eleven compounds of Cr to Ni, VASP's U, which acts on other orbitals than our DFT code's, gave the d states 1 to 9 points more of the valence edge, in one made the lowest empty state another band's, and moved the d states' centre up by up to 0.4 eV and the anion's p down by up to 0.6 in the five where those were compared, while another choice of orbitals often changes a share by 10 to 60% of itself."}, "notes": ["Our DFT code projects the states on free atoms' orbitals, made orthogonal by Löwdin's method, and our own script averages over energy, so counts and shares are approximate.", "A shell's centre is the mean energy of the middle 80% of its filled states, over all its element's atoms, and its marks are the means around their 10% and 90% points. Its count includes its share of the bonds, so a formally empty shell has one too.", "What a shell has below the lowest energy that is counted, as in the 2s bands of N, O and F, is left out, so its count can be short.", "Energies are from the valence-band top, and states are counted down to −12 eV. A shell may have gaps between its marks, so its centre is a mean and needn't be a level. Weight in a distant band can pull a mark far out, and the centre too.", "The U lowers the filled states of the shell that it acts on and raises the empty ones, so these figures depend on its size.", "The shares of the highest filled and the lowest empty state are means over any states that are degenerate with them. Those within 0.3 eV can differ, since a flatter band nearby can outweigh that state.", "The rest of the states lies in shells that aren't named, such as most elements' outer s, or in no orbital, as between the atoms. Most metals' empty p shells aren't projected on, so their neighbours' counts and shares take in part of that weight.", "The empty d shell of Sr is projected on for the shares, and not for the counts.", "The d shell of Sr is wide enough to take in part of the neighbours' states, so its weight in the filled states can be too high.", "The remaining notes are on the crystal's structure and ground state.", "In our tests on five chlorides and bromides, the gap in r²SCAN with a U was up to 1.5 eV too narrow. We have tested no fluoride, whose gap may be several eV too narrow.", "r²SCAN+U can choose the wrong magnetic order, or give one to a crystal that really has none."], "caution": "The crystal's structure or ground state is in some doubt; see the notes after the results.", "structure": {"cell": {"a": 7.249, "b": 10.623, "c": 10.745, "alpha": 84.03, "beta": 71.96, "gamma": 70.05}, "sites": [["Sr", "1a", 0, 0, 0], ["Sr", "1a", 0.004, 0.6861, 0.7982], ["Sr", "1a", 0.1717, 0.8457, 0.3097], ["Sr", "1a", 0.3394, 0.1856, 0.6421], ["Sr", "1a", 0.5084, 0.3482, 0.1443], ["Sr", "1a", 0.5276, 1.0331, 0.9359], ["Sr", "1a", 0.5521, 0.7901, 0.6234], ["Sr", "1a", 0.6923, 0.3593, 0.7486], ["Sr", "1a", 0.8104, 0.6884, 0.1912], ["Sr", "1a", 0.9738, 0.248, 0.3018], ["Cr", "1a", 0.0289, 0.5264, 0.4629], ["Cr", "1a", 0.0964, 0.3517, 0.9526], ["Cr", "1a", 0.4135, 0.6865, 0.9899], ["Cr", "1a", 0.5231, 0.5145, 0.4771], ["Cr", "1a", 0.5735, 0.0376, 0.304], ["Cr", "1a", 0.9412, 1.0052, 0.6278], ["F", "1a", -0.0464, 0.0474, 0.4496], ["F", "1a", 0.0154, 0.1578, 0.6448], ["F", "1a", 0.1546, 0.3649, 0.5308], ["F", "1a", 0.1109, 0.0555, 0.1755], ["F", "1a", 0.1706, 0.6936, 0.1323], ["F", "1a", 0.2108, 0.8805, 0.5692], ["F", "1a", 0.1748, 0.169, 0.904], ["F", "1a", 0.1267, 0.4542, 0.2894], ["F", "1a", 0.2542, 0.2874, 0.075], ["F", "1a", 0.2565, 0.587, 0.4473], ["F", "1a", 0.2512, 0.7489, 0.8706], ["F", "1a", 0.3486, 0.8686, 0.0314], ["F", "1a", 0.3059, 0.1625, 0.345], ["F", "1a", 0.3351, 0.3541, 0.8136], ["F", "1a", 0.4022, 0.9723, 0.7668], ["F", "1a", 0.4868, 0.8956, 0.273], ["F", "1a", 0.5451, 0.9955, 0.4845], ["F", "1a", 0.4841, 0.5004, 0.9526], ["F", "1a", 0.4231, 0.5844, 0.6519], ["F", "1a", 0.5486, 0.6378, 0.1226], ["F", "1a", 0.5489, 0.681, 0.4143], ["F", "1a", 0.5392, 0.3424, 0.5488], ["F", "1a", 0.6426, 0.4466, 0.3061], ["F", "1a", 0.6412, 0.7034, 0.8499], ["F", "1a", 0.6079, 0.0863, 0.1256], ["F", "1a", 0.7084, 0.2099, 0.9278], ["F", "1a", 0.6634, 0.1242, 0.7006], ["F", "1a", 0.6648, 0.1853, 0.3095], ["F", "1a", 0.8512, 0.8556, 0.628], ["F", "1a", 0.8046, 0.8314, 0.0025], ["F", "1a", 0.8023, 0.456, 0.4907], ["F", "1a", 0.8496, 0.9129, 0.2416], ["F", "1a", 0.8912, 0.5962, 0.6328], ["F", "1a", 0.9302, 0.9537, 0.8035], ["F", "1a", 0.8723, 0.3251, 0.0892], ["F", "1a", 0.9093, 0.6992, 0.3978], ["F", "1a", 0.954, 0.4026, 0.8245], ["F", "1a", 1.0189, 0.5373, -0.0055]], "relaxed_in": "r²SCAN+U (U = 1 eV on Cr)", "starting_structure": "a calculated one from the Materials Project"}, "values": {"filled_shells": {"Cr 3d": {"electrons_per_atom": 3.9, "centre_eV": -2.15, "lower_mark_eV": -5.2, "upper_mark_eV": 0.0}, "F 2p": {"electrons_per_atom": 5.7, "centre_eV": -3.55, "lower_mark_eV": -5.1, "upper_mark_eV": -2.2}}, "shares_within_0.3_eV_of_the_valence_band_top_percent": {"Cr 3d": 70, "F 2p": 26, "Sr 4d": 1, "the rest": 3}, "shares_within_0.3_eV_of_the_conduction_band_bottom_percent": {"Cr 3d": 78, "F 2p": 12, "Sr 4d": 1, "the rest": 9}, "shares_of_the_highest_filled_state_percent": {"Cr 3d": 69, "F 2p": 27, "Sr 4d": 1, "the rest": 3}, "shares_of_the_lowest_empty_state_percent": {"Cr 3d": 79, "F 2p": 11, "Sr 4d": 1, "the rest": 10}, "other_spins_edge_below_the_valence_band_top_eV": 1.78, "other_spins_edge_above_the_conduction_band_bottom_eV": 1.26, "top_and_bottom_have_opposite_spins": false}, "ground_state": {"method": "r²SCAN+U", "program": "our DFT code", "energy_above_hull_meV_per_atom": 4, "magnetic_order": "ferromagnetic", "kind_of_order_is_decided_in_this_method": false}, "notes_on_the_results": {"notes": ["The remaining notes are on the crystal's structure and ground state.", "The crystal's relaxation moved far from the starting structure.", "The magnetic order is undecided, since the lowest states are too close to rank with confidence."]}, "run_times": {"this_property": ["Our DFT code, r²SCAN+U single point with density of states, 2 runs (54 atoms, 36 k-points, 324-point k-mesh for the density of states, spin-polarised): 25 to 31 min each on 16 vCPUs (AMD EPYC).", "Of these, the runs added for the analysis of the shells (methods run: r²SCAN+U) used 6.8 vCPU-hours.", "Of these, the runs added for the analysis of the band edges (methods run: r²SCAN+U) used 8.3 vCPU-hours.", "A calculation may also rest on runs that weren't added for it."]}}